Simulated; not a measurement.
{"formula": "Sc2Zn16In", "space_group": "R3m", "property": "electric field gradients and quadrupole couplings", "method": {"name": "r²SCAN", "program": "dft", "known_error": "In our tests on 74 crystals, 83 quadrupole couplings of various elements lay typically 10% from the measured ones, and within 25% four times in five, though small ones can be far off."}, "notes": ["The gradients are for atoms at rest. Vzz is the tensor's principal value of largest size. A coupling is the size of eQVzz/h, for the isotope's tabulated quadrupole moment Q (Stone, IAEA, INDC(NDS)-0833, 2021). A site's number counts its element's sites in the structure's order.", "Spin–orbit coupling is left out, which can move the gradients at and beside In. In our tests it moved some heavy elements' by next to nothing, and Bi's in Bi₂Se₃ by over half."], "caution": "Some of these results are doubtful; see the notes after them.", "values": {"sites": {"Sc1": {"Vzz_1e21_V_per_m2": 0.5, "asymmetry": 0.0, "isotope": "45Sc", "quadrupole_coupling_size_MHz": 2.68, "highest_NQR_line_MHz": 0.574}, "Sc2": {"Vzz_1e21_V_per_m2": 0.11, "asymmetry": 0.0, "isotope": "45Sc", "quadrupole_coupling_size_MHz": 0.583, "highest_NQR_line_MHz": 0.125}, "Zn1": {"Vzz_1e21_V_per_m2": -2.25, "asymmetry": 0.0, "isotope": "67Zn", "quadrupole_coupling_size_MHz": 6.62, "highest_NQR_line_MHz": 1.99}, "Zn2": {"Vzz_1e21_V_per_m2": -1.21, "asymmetry": 0.79, "isotope": "67Zn", "quadrupole_coupling_size_MHz": 3.57, "highest_NQR_line_MHz": 0.978}, "Zn3": {"Vzz_1e21_V_per_m2": 1.46, "asymmetry": 0.59, "isotope": "67Zn", "quadrupole_coupling_size_MHz": 4.32, "highest_NQR_line_MHz": 1.22}, "Zn4": {"Vzz_1e21_V_per_m2": -1.39, "asymmetry": 0.82, "isotope": "67Zn", "quadrupole_coupling_size_MHz": 4.09, "highest_NQR_line_MHz": 1.11}, "Zn5": {"Vzz_1e21_V_per_m2": 3.37, "asymmetry": 0.52, "isotope": "67Zn", "quadrupole_coupling_size_MHz": 9.95, "highest_NQR_line_MHz": 2.85}, "In": {"Vzz_1e21_V_per_m2": -9.48, "asymmetry": 0.0, "Vzz_axis": "along c (towards a neighbouring Zn)", "isotope": "115In", "quadrupole_coupling_size_MHz": 177, "highest_NQR_line_MHz": 29.5}}}, "structure": {"cell": {"a": 8.86, "c": 12.879}, "sites": [["Sc", "3a", 0, 0, 0], ["Sc", "3a", 0, 0, 0.3244], ["Zn", "3a", 0, 0, 0.5515], ["Zn", "9b", 0.1611, 0.8389, 0.4919], ["Zn", "9b", 0.1621, 0.8379, 0.1471], ["Zn", "9b", 0.177, 0.823, 0.838], ["Zn", "18c", 0.0008, 0.3105, 0.6586], ["In", "3a", 0, 0, 0.7599]], "relaxed_in": "r²SCAN", "starting_structure": "a calculated one from the Alexandria database"}, "ground_state": {"method": "r²SCAN", "program": "dft", "energy_above_hull_meV_per_atom": 14, "magnetic_order": "none"}, "notes_on_the_results": {"notes": ["By Löwdin's projections, In's p orbital along the axis of Vzz holds 1.27 electrons, and the two across it 1.19 each on average. These counts move charge from anions to cations, so they compare only between sites with like neighbours, and to about 0.03 electron. In our tests an imbalance of under 0.2 electron followed the gradient poorly.", "At Sc1, Sc2, Zn1, Zn2, Zn3, Zn4 and Zn5, a coarser mesh of k-points may change the gradient by up to a quarter, or by 0.04 × 10²¹ V/m² where it is small.", "Where the asymmetry is near 1, Vzz's sign and axis say little."]}, "run_times": {"this_property": ["r²SCAN single point with electric field gradients, 2 runs (19 atoms): 16 s (400 k-points) and 76 s (686 k-points) on 16 vCPUs.", "r²SCAN single point (19 atoms, 400 k-points): 21 s on 16 vCPUs (AMD EPYC).", "Together these used 30 vCPU-minutes."]}}